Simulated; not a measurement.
{"property": "hyperfine couplings of a paramagnetic defect, as ESR and ENDOR would see them", "host": "monoclinic ZrO₂", "formula": "ZrO2", "defect": "Ge on a site of Zr next to Ta on a site of Zr", "symbol": "Ge_Zr–Ta_Zr", "charge": 0, "spin_S": "1/2", "method": "Every coupling is calculated by DFT, and not measured, in the plane-wave PAW program VASP 6.6.1 (a patched build), with the tensors as in Szász, Hornos, Marsman and Gali (Phys. Rev. B 88, 075202). Each is under its method's name: the screened hybrid HSE06; DD-PBE0, an unscreened hybrid with a share of 1/ε∞ = 0.206 of exact exchange (with ε∞ from r²SCAN in our DFT code); the meta-GGA r²SCAN; or the GGA PBEsol. With less exact exchange a trapped carrier tends to spread further. The cell has 144 sites, on r²SCAN's lattice from our DFT code, with the Γ point alone, a cutoff of 400 eV and the PAW files Ge_d_GW, O, Ta_sv_GW and Zr_sv_GW. The starting structure and the spin came from an earlier search over sites, shapes and spins, in r²SCAN and HSE06 in our DFT code. HSE06 relaxed it at that spin, aiming at forces under 0.05 eV/Å. Each method was then made self-consistent at that one structure and spin, from HSE06's orbitals. The contact term includes VASP's perturbative term for the core's polarisation at O, which VASP finds with a GGA's potential in every method. It leaves out the frozen core's polarisation at Ge, Ta and Zr. No quadrupole coupling is given for Ta, as the field gradient there depends too much on the PAW file or on spin–orbit coupling. The calculation is scalar-relativistic, with no spin–orbit coupling, and so has no g shift and no orbital term. It has no vibrations either. Nuclear spins, moments and abundances are from EasySpin's table, after Stone (IAEA INDC(NDS)-0658 and 0650).", "lab_check": "For transition-metal guests' own nuclei, the method missed its check against 28 measured couplings: HSE06's median error in a coupling's size was 39%, with 8 within 30%. DD-PBE0's was 39%, r²SCAN's 51% and PBEsol's 48%. Even the 16 d³ and d⁵ ions of V to Fe, which have little orbital moment, were all too small in size in HSE06, by 30 to 57%. The 5 d⁷ and d⁸ ions of Co, Ni and Cu, whose orbital term is left out, were all too large, by 15 to 216%. For nuclei other than transition-metal guests' own, the method passed its check against 73 measured couplings of 45 centres: HSE06's median error in a coupling's size was 7%, with 65 within 30%. DD-PBE0's was 7%, r²SCAN's 10% and PBEsol's 19%. HSE06's median error in 16 measured quadrupole couplings' sizes was 8%, and 58 of 71 centres had the point group of their source's model. Signs weren't checked, and many of the measured values were read from abstracts or from others' tables. Another 8 measured centres have no finished calculation.", "known_error": "In tests in HSE06 on a few centres, the largest coupling of the atom with the most spin changed by up to 7% in a cell twice as large (5 centres, in SiC, AlN, Si₃N₄ and HfO₂), by up to 3% with a higher cutoff and finer grids (9 centres), and by under 1% when relaxed further (10). In the first two of those tests, weaker couplings changed by up to 11% and 6%. All of those were at the Γ point. For five more centres in smaller cells of InGaZnO₄, In₂O₃ and ZnO, three of them at a mean-value point, the higher cutoff and finer grids changed none by over 4%. In narrower gaps the spin reaches further, and the errors are larger: for Se⁺ in Si, in PBEsol, 512 sites on a mesh changed the nearest Si's coupling by about 20%, and a weaker one by over a factor of two. Each PAW file was tested on a few small radicals or free ions, against all-electron X2C in PySCF in the same functional, with the coupling's operator by our own code. Each isotope below has VASP's error in a for the worst test with s-like spin, and for the worst with pure p or d spin, whose a comes from polarisation alone, where there was such a test. Those errors are percentages of the all-electron HSE06 value, and a positive one lies on the side away from zero. With p or d spin, much of r²SCAN's and PBEsol's difference from HSE06 in a is this error in the core's treatment, so b and the atoms' spins compare the functionals more fairly. The field gradients weren't tested in that way. Quadrupole couplings of B, Zn, Ga, Ge and In may be somewhat off. Searching 61 defects again, with three times the random moves, found a lower state at 7 of their 183 stable charges (4%).", "definitions": "Couplings are for H = S·A·I, with the state's whole spin S, and include the sign of the isotope's magnetic moment. The isotropic part a is the contact term. The axial part b is half of the dipolar principal value of largest size, so an axial tensor has a + 2b along its axis and a − b across it. At g = 2, 28.0 MHz splits a line by 1 mT. Vzz is the electric field gradient's principal value of largest size, and η is |Vxx − Vyy|/|Vzz|. In the methods other than HSE06, b and Vzz are from the principal values whose axes lie nearest to HSE06's. An atom's spin is the net spin, in electrons, of all the space that is nearer to it than to any other atom, so a vacancy's is shared among its neighbours. The parts by angular momentum are those within its PAW sphere, which misses much of a diffuse orbital and can take in some of a neighbour's. Places are in Å from the defect's middle. They and the axes are in the Cartesian frame of the primitive cell below. A small v is a vacancy.", "notes": ["In the search this charge was never the lowest, at any Fermi level in the gap, so it would be seen only out of equilibrium, as after light or irradiation.", "No a is given in r²SCAN for Ta. In the other methods it may be well off too, through the PAW file. ", "A small a of Zr is rough, and wasn't used in finding the point group. The couplings were calculated with VASP's fine grid doubled. "], "structure_in_HSE06": {"in_words": "One Ge lies 0.40 Å from a 7-fold site of Zr, with 3 O at 1.84 to 1.86 Å. One Ta lies on a 7-fold site of Zr, with 7 O at 1.96 to 2.25 Å. Those two atoms are 3.89 Å apart.", "atoms_as_element_x_y_z_spin": ["Ge -1.07 -0.27 -1.60 0.49", "Ta 1.07 0.27 1.60 0.01", "O -2.51 0.87 -1.73 0.08", "O -1.87 -1.67 -0.70 0.08", "O -1.53 -0.88 -3.30 0.05", "O 2.31 1.62 0.91 0.01", "O 0.56 -1.24 0.43 0.02", "O 2.74 -0.83 1.91 0.00", "O 0.04 1.32 0.14 0.06", "O -0.44 1.32 2.59 0.00", "O 1.82 0.91 3.45 0.00", "O 0.01 -1.25 2.89 0.00", "O 0.89 -1.38 -2.49 0.06", "O 0.44 1.46 -2.69 0.05"]}, "spin_on_all_atoms_by_element": {"HSE06": {"Ge": 0.49, "O": 0.46, "Ta": 0.01, "Zr": 0.05}, "DD-PBE0": {"Ge": 0.48, "O": 0.46, "Ta": 0.01, "Zr": 0.05}, "r²SCAN": {"Ge": 0.47, "O": 0.46, "Ta": 0.01, "Zr": 0.05}, "PBEsol": {"Ge": 0.42, "O": 0.49, "Ta": 0.01, "Zr": 0.07}}, "isotopes": {"⁷³Ge": {"I": "9/2", "γ/2π_MHz/T": -1.49, "Q_barn": -0.19, "natural_abundance_percent": 7.73, "tests_on_radicals": {"with s-like spin": {"all_electron_a_in_HSE06_MHz": -209, "VASP's_error_percent": {"HSE06": -3, "r²SCAN": -4, "PBEsol": 0}}, "with pure p spin": {"all_electron_a_in_HSE06_MHz": -60.2, "VASP's_error_percent": {"HSE06": -12, "r²SCAN": -18, "PBEsol": 1}}, "VASP's_error_in_b_in_HSE06_percent": -1}}, "¹⁸¹Ta": {"I": "7/2", "γ/2π_MHz/T": 5.163, "Q_barn": 3.17, "natural_abundance_percent": 99.988, "tests_on_radicals": {"with pure d spin": {"all_electron_a_in_HSE06_MHz": -978, "VASP's_error_percent": {"HSE06": 28, "r²SCAN": 41, "PBEsol": 19}}}}, "¹⁷O": {"I": "5/2", "γ/2π_MHz/T": -5.774, "Q_barn": -0.0256, "natural_abundance_percent": 0.038, "tests_on_radicals": {"with s-like spin": {"all_electron_a_in_HSE06_MHz": -275, "VASP's_error_percent": {"HSE06": 3, "r²SCAN": 15, "PBEsol": 6}}, "with pure p spin": {"all_electron_a_in_HSE06_MHz": -58.8, "VASP's_error_percent": {"HSE06": 5, "r²SCAN": 69, "PBEsol": 19}}, "VASP's_error_in_b_in_HSE06_percent": 2}}, "⁹¹Zr": {"I": "5/2", "γ/2π_MHz/T": -3.975, "Q_barn": -0.176, "natural_abundance_percent": 11.22, "tests_on_radicals": {"with pure d spin": {"all_electron_a_in_HSE06_MHz": 241, "VASP's_error_percent": {"HSE06": 16, "r²SCAN": 58}}, "with s-like spin": {"all_electron_a_in_HSE06_MHz": -255, "VASP's_error_percent": {"HSE06": -12, "r²SCAN": -9, "PBEsol": -10}}, "VASP's_error_in_b_in_HSE06_percent": 0}}}, "about_the_shells": "No symmetry was imposed on the runs. The approximate point group has those of the crystal's operations that keep the nearby atoms within 0.07 Å (0.2 Å in a flexible network, if its bonds match), and the main spins and their couplings within 15%, in HSE06 or on a mesh if one was run. Spins and tensors are averaged over it, since the supercell and its k-point often have less symmetry than the defect. Where they split like nuclei by more than that, the group found is too low. A shell is the nuclei of one element that lie about as far from the defect's middle and whose principal values match within about 5% of the largest, by symmetry or by chance. Its values are their mean, and its place, neighbours and axis are those of one of them. Only the defect's own atoms, those with the most spin and the most strongly coupled are given, and none that lies nearly as close to the defect's image in the next cell. The values are for one frozen structure, whose spin can be gathered on fewer atoms than ESR finds. A real centre that hops or tunnels between like distortions shows their average, and one on another of the host's sites may differ.", "approximate_point_group": "C1", "shells": [{"nucleus": "⁷³Ge", "count": 1, "role": "the defect's own and the one with the most spin in HSE06", "place_Å": "-1.07 -0.27 -1.60", "neighbours": "3 O at 1.84 to 1.86 Å", "spin_on_each_atom": {"HSE06": 0.488, "DD-PBE0": 0.478, "r²SCAN": 0.474, "PBEsol": 0.424}, "spin_in_its_sphere_in_HSE06": {"s": 0.296, "p": 0.142, "d": -0.001}, "isotropic_a_MHz": {"HSE06": -1065, "DD-PBE0": -1049, "r²SCAN": -1023, "PBEsol": -940}, "axial_b_MHz": {"HSE06": -15.7, "DD-PBE0": -15.3, "r²SCAN": -15.3, "PBEsol": -12.8}, "principal_values_in_HSE06_MHz": [-1096, -1049, -1049], "axis_of_b_in_HSE06": "0.89 0.31 0.34", "quadrupole_coupling_eQVzz/h_MHz": {"HSE06": 31.0, "DD-PBE0": 29.7, "r²SCAN": 31.2, "PBEsol": 23.5}, "η_in_HSE06": 0.48}, {"nucleus": "¹⁸¹Ta", "count": 1, "role": "the defect's own", "place_Å": "1.07 0.27 1.60", "from_the_nearest_atom_with_the_most_spin_Å": 3.89, "neighbours": "7 O at 1.96 to 2.25 Å", "spin_on_each_atom": {"HSE06": 0.008, "DD-PBE0": 0.008, "r²SCAN": 0.009, "PBEsol": 0.011}, "spin_in_its_sphere_in_HSE06": {"d": 0.008}, "isotropic_a_MHz": {"HSE06": -10.4, "DD-PBE0": -11.9, "PBEsol": -11.0}, "axial_b_MHz": {"HSE06": 0.73, "DD-PBE0": 0.81, "r²SCAN": 0.75, "PBEsol": 1.23}, "principal_values_in_HSE06_MHz": [-11.4, -10.9, -8.96], "axis_of_b_in_HSE06": "-0.15 0.98 -0.09"}, {"nucleus": "¹⁷O", "count": 1, "place_Å": "-1.87 -1.67 -0.70", "from_the_nearest_atom_with_the_most_spin_Å": 1.84, "neighbours": "1 Ge at 1.84 Å and 2 Zr at 2.12 to 2.16 Å", "spin_on_each_atom": {"HSE06": 0.081, "DD-PBE0": 0.082, "r²SCAN": 0.079, "PBEsol": 0.08}, "spin_in_its_sphere_in_HSE06": {"s": 0.008, "p": 0.064}, "isotropic_a_MHz": {"HSE06": -67.0, "DD-PBE0": -66.1, "r²SCAN": -66.5, "PBEsol": -60.3}, "core's_part_of_a_in_HSE06_MHz": 9.96, "axial_b_MHz": {"HSE06": -13.3, "DD-PBE0": -13.3, "r²SCAN": -13.1, "PBEsol": -12.3}, "principal_values_in_HSE06_MHz": [-93.6, -54.0, -53.4], "axis_of_b_in_HSE06": "0.61 0.74 -0.26", "quadrupole_coupling_eQVzz/h_MHz": {"HSE06": -4.62, "DD-PBE0": -4.59, "r²SCAN": -4.46, "PBEsol": -4.4}, "η_in_HSE06": 0.37}, {"nucleus": "¹⁷O", "count": 1, "place_Å": "-2.51 0.87 -1.73", "from_the_nearest_atom_with_the_most_spin_Å": 1.84, "neighbours": "1 Ge at 1.84 Å and 2 Zr at 2.07 to 2.17 Å", "spin_on_each_atom": {"HSE06": 0.08, "DD-PBE0": 0.081, "r²SCAN": 0.08, "PBEsol": 0.082}, "spin_in_its_sphere_in_HSE06": {"s": 0.006, "p": 0.066}, "isotropic_a_MHz": {"HSE06": -52.6, "DD-PBE0": -51.6, "r²SCAN": -52.7, "PBEsol": -46.1}, "core's_part_of_a_in_HSE06_MHz": 10.7, "axial_b_MHz": {"HSE06": -13.7, "DD-PBE0": -13.8, "r²SCAN": -13.8, "PBEsol": -13.2}, "principal_values_in_HSE06_MHz": [-80.0, -38.9, -38.8], "axis_of_b_in_HSE06": "0.93 -0.23 0.30", "quadrupole_coupling_eQVzz/h_MHz": {"HSE06": -3.92, "DD-PBE0": -3.88, "r²SCAN": -3.75, "PBEsol": -3.65}, "η_in_HSE06": 0.36}, {"nucleus": "¹⁷O", "count": 1, "place_Å": "0.04 1.32 0.14", "from_the_nearest_atom_with_the_most_spin_Å": 2.61, "neighbours": "1 Ta at 2.07 Å and 2 Zr at 2.12 to 2.20 Å", "spin_on_each_atom": {"HSE06": 0.061, "DD-PBE0": 0.061, "r²SCAN": 0.062, "PBEsol": 0.063}, "spin_in_its_sphere_in_HSE06": {"s": 0.006, "p": 0.036}, "isotropic_a_MHz": {"HSE06": -49.7, "DD-PBE0": -48.6, "r²SCAN": -52.5, "PBEsol": -41.6}, "core's_part_of_a_in_HSE06_MHz": 5.37, "axial_b_MHz": {"HSE06": -7.35, "DD-PBE0": -7.44, "r²SCAN": -7.8, "PBEsol": -7.51}, "principal_values_in_HSE06_MHz": [-64.4, -42.4, -42.3], "axis_of_b_in_HSE06": "0.41 0.60 0.69", "quadrupole_coupling_eQVzz/h_MHz": {"HSE06": -1.4, "DD-PBE0": -1.36, "r²SCAN": -1.3, "PBEsol": -1.1}, "η_in_HSE06": 0.2}, {"nucleus": "¹⁷O", "count": 1, "place_Å": "0.89 -1.38 -2.49", "from_the_nearest_atom_with_the_most_spin_Å": 2.42, "neighbours": "3 Zr at 2.10 to 2.22 Å", "spin_on_each_atom": {"HSE06": 0.064, "DD-PBE0": 0.065, "r²SCAN": 0.064, "PBEsol": 0.065}, "spin_in_its_sphere_in_HSE06": {"s": 0.005, "p": 0.042}, "isotropic_a_MHz": {"HSE06": -39.0, "DD-PBE0": -37.8, "r²SCAN": -41.2, "PBEsol": -30.7}, "core's_part_of_a_in_HSE06_MHz": 6.71, "axial_b_MHz": {"HSE06": -8.76, "DD-PBE0": -8.78, "r²SCAN": -8.85, "PBEsol": -8.19}, "principal_values_in_HSE06_MHz": [-56.6, -30.3, -30.3], "axis_of_b_in_HSE06": "0.60 -0.55 -0.59", "quadrupole_coupling_eQVzz/h_MHz": {"HSE06": -0.88, "DD-PBE0": -0.91, "r²SCAN": -1.04, "PBEsol": -1.08}, "η_in_HSE06": 0.6}, {"nucleus": "¹⁷O", "count": 1, "place_Å": "0.44 1.46 -2.69", "from_the_nearest_atom_with_the_most_spin_Å": 2.54, "neighbours": "3 Zr at 2.09 to 2.18 Å", "spin_on_each_atom": {"HSE06": 0.046, "DD-PBE0": 0.047, "r²SCAN": 0.046, "PBEsol": 0.047}, "spin_in_its_sphere_in_HSE06": {"s": 0.004, "p": 0.026}, "isotropic_a_MHz": {"HSE06": -37.6, "DD-PBE0": -36.7, "r²SCAN": -39.0, "PBEsol": -30.9}, "core's_part_of_a_in_HSE06_MHz": 3.85, "axial_b_MHz": {"HSE06": -5.51, "DD-PBE0": -5.53, "r²SCAN": -5.6, "PBEsol": -5.24}, "principal_values_in_HSE06_MHz": [-48.7, -32.2, -32.1], "axis_of_b_in_HSE06": "0.52 0.70 -0.50", "quadrupole_coupling_eQVzz/h_MHz": {"HSE06": -1.16, "DD-PBE0": -1.2, "r²SCAN": -1.29, "PBEsol": -1.35}, "η_in_HSE06": 0.1}, {"nucleus": "⁹¹Zr", "count": 1, "place_Å": "-3.63 -2.80 -1.00", "from_the_nearest_atom_with_the_most_spin_Å": 3.65, "neighbours": "7 O at 2.05 to 2.28 Å", "spin_on_each_atom": {"HSE06": 0.011, "DD-PBE0": 0.012, "r²SCAN": 0.012, "PBEsol": 0.014}, "spin_in_its_sphere_in_HSE06": {"s": 0.002, "p": 0.001, "d": 0.009}, "isotropic_a_MHz": {"HSE06": -6.71, "DD-PBE0": -6.97, "r²SCAN": -6.01, "PBEsol": -5.9}, "axial_b_MHz": {"HSE06": -1.42, "DD-PBE0": -1.45, "r²SCAN": -1.38, "PBEsol": -1.55}, "principal_values_in_HSE06_MHz": [-9.55, -5.6, -4.97], "axis_of_b_in_HSE06": "0.84 0.50 0.22", "quadrupole_coupling_eQVzz/h_MHz": {"HSE06": -20.4, "DD-PBE0": -20.3, "r²SCAN": -20.2, "PBEsol": -19.8}, "η_in_HSE06": 0.76}], "agreement_between_methods": {"about": "Each is against HSE06. The overlap is 1 − Σ|s − s′|/Σ(|s| + |s′|) over all atoms, and is 1 where their spins are the same. The counts and the mean are over the shells above that have a principal value of 5 MHz or more in HSE06, and the mean is of the changes' sizes, in the principal value whose axis lies nearest to that of HSE06's largest. DD-PBE0 has nearly HSE06's share of exact exchange in this host, so their agreement is little test.", "DD-PBE0": {"overlap_of_the_atoms'_spins": 0.99, "shells_with_the_same_sign_of_a": "8 of 8", "same_strongest_shell": true, "mean_change_in_the_largest_principal_value_percent": 3}, "r²SCAN": {"overlap_of_the_atoms'_spins": 0.98, "shells_with_the_same_sign_of_a": "7 of 7", "same_strongest_shell": true, "mean_change_in_the_largest_principal_value_percent": 4}, "PBEsol": {"overlap_of_the_atoms'_spins": 0.93, "shells_with_the_same_sign_of_a": "8 of 8", "same_strongest_shell": true, "mean_change_in_the_largest_principal_value_percent": 11}}, "host_crystal": {"space_group": "P2_1/c", "primitive_cell_Å": ["5.1534 0.0000 -0.0098", "0.0000 5.2249 0.0000", "-0.8617 0.0000 5.2606"], "supercell_matrix": [[-1, -2, -1], [1, -2, 1], [-2, 1, 1]], "nearest_image_Å": 12.5}, "run_times": ["a rough start in PBEsol or PBEsol+U, an HSE06 relaxation, and the couplings in HSE06 and then in the three other methods, in VASP (144 atoms): 10,181 s on 16 vCPUs (AMD EPYC)."]}